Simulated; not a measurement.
{"defect": "one of the stack's own Si–Si bonds", "passivant": "2 Cl", "place": "1.6 Å into the Si₀.₇₅Ge₀.₂₅ from interface 1, strained Si₀.₇₅Ge₀.₂₅(001) under SiO₂", "stack": "SiO₂ on strained Si₀.₇₅Ge₀.₂₅(001)", "series": ["the passivants of one bond (at Si89–Si104, one of the stack's own Si–Si bonds) in a stack of SiO₂ on strained Si₀.₇₅Ge₀.₂₅(001), by the passivant"], "model": "The clean cell has 208 atoms and is 10.9 × 10.9 Å in the plane. It repeats 18 Å of Si₀.₇₅Ge₀.₂₅ and 12 Å of amorphous SiO₂, with no vacuum. In the plane the Si₀.₇₅Ge₀.₂₅ has r²SCAN's lattice constant of Si (a = 5.444 Å). The alloy is ordered, but its atoms that bond to the film's anions are all Si, and so are those that bear H. Its band edges are those of a 16-atom cell of another order, which in r²SCAN lay within 0.06 eV (about 10% of the gap) of the mean of six random 64-atom ones. The film is one small, fully bonded network of about 2.2 g/cm³, which stands in for the glass. The channel's atoms with one, two and three bonds to O number 2, 5 and 2 at interface 1, and 2, 5 and 0 at interface 2. The cell has the bonds of a model of SiO₂ on Si(001). That is one of 48 networks that were annealed by switching bonds under a model of springs, with six H atoms on chosen sorts of site. The learned potential PET-MAD relaxed the lowest, and r²SCAN chose among eight for a low energy, a clean gap, a small field in the channel and a usual density. The cell was aged until 47 anneals and pushes with PET-MAD proposed nothing that r²SCAN put 0.01 eV lower. r²SCAN then relaxed its atoms and its period. A real interface has many local structures, and this is only one. The disorder of so small a cell leaves a built-in field of about 0.5 V/nm in the film, in HSE06, which shifts its levels with depth. The alloy's order has two planes of pure Si and two of half Ge in turn, which a trend with depth will follow. The three planes beside interface 2 have no Ge.", "method": "Plane-wave PAW DFT in our DFT code, with waves that fade out about a cutoff of 510 eV and end at 561, the one k-point (¼, ¼, ¼) and 0.01 eV of Gaussian smearing. The meta-GGA r²SCAN and the screened hybrid HSE06 each relaxed all the atoms, at a fixed lattice. The learned potential PET-MAD, which knows no charge, relaxed 44 starts of the bare defect and 54 with the passivant, and proposed their forms. Rough neutral single points, and then the relaxed states' orbitals, suggested which charges could be stable with the Fermi level between about -1.6 and 2.5 eV on HSE06's scale below. No charge past ±4 was tried, nor past ±2 in a cell that differs from the clean one only by an O atom or an added H. r²SCAN relaxed the likeliest forms, and any that were built by rule, with the charge +2, +1 or 0 when bare and +2, +1 or 0 with the passivant. In each charge that the bare defect or the passivated one held, it also relaxed any new form among the lowest two that another learned potential found from those forms and 32 or more distortions. For the bare and the passivated defect that search had two rounds, whose starts and forms are counted together, repeats included. The second had more and other distortions, and handed up to twice as many forms to r²SCAN. A state of the passivated defect had counted only by a dangling bond that the defect had made further out, so its charge and those beside it then had two more rounds of the search from distortions. In the end each charge's Gaussian was moved across the layers from the defect's centre, by its fitted dipole over that charge and by 4 Å at most. The dipole was fitted again there, and that correction is the one used unless it gave a lower energy. The forms were then ranked again. HSE06 relaxed the lowest of them, and further starts. Each charge's lowest state was then solved again with a free spin and a search for lower electronic states. A charge counts only if it stays at the defect, and its periodic images are removed by this study's own solution of Komsa and Pasquarello's model for layered dielectrics. The single points are only of the charges that HSE06 holds. So small a cell can't show a shallow level. A layer's band edges are calculated apart, in the same functional on a k-mesh, and lined up by the potential at its inner atoms. They are the bulk material's, and lack a thin layer's confinement, though a monolayer's are those of the lone sheet. A crystal's have r²SCAN's shift from spin–orbit coupling, which nothing else has, and a glass's lie in the tails of its bands. No energy has vibrations or temperature.", "known_errors": "Against 10 measured activation energies of H₂'s reaction with dangling bonds and of the H's loss, with zero-point terms, HSE06 was 0.35 eV off on average (16% of their size). That missed our marks, but beat predicting no change between like cases. The others' mean misses were: HISS 0.36 eV (17%), r²SCAN 0.39 eV (18%). At the Si and Ge of a channel, its barriers counted from H₂ in the gas were on average 0.33 eV too low (21%), and its energies to free an H atom 0.48 eV too high (18%). Some of the measured barriers count from H₂ dissolved in the oxide, which could move that first error by 0.1 eV (6%) either way. Those are all in Si, SiGe, SiC or SiO₂, and no other material's, passivant's or step's energy was checked. r²SCAN's anharmonic X–H stretches were on average 2.6% from 12 measured ones, some of them on free surfaces. That failed our check, as it did no better between like cases than predicting no change. Against 10 measured levels of dangling bonds at Si and SiC under SiO₂, HSE06 was 0.58 eV off on average (28% of the gap). That failed our check, as it did no better between like cases than predicting no change. On Si its +1/0 levels were on average 0.31 eV too low (28%), and its 0/−1 levels 0.13 eV too high (12%). On SiC those of a C adatom over a second-layer C, which may not be the measured centre, were 2.01 eV too high (62%). Against 46 measured levels of main-group defects in bulk crystals, placed in the middle of such stacks' channels, HSE06 gave a value for 43, and was 0.13 eV off on average (7% of the gap). That missed our marks, but beat predicting no change between like cases. Against 24 measured levels of transition metals placed likewise, HSE06 was 0.18 eV off on average (13% of the gap). That passed our check. Against 9 measured levels in insulators, which are less surely assigned, HSE06 gave a value for 7, and was 0.54 eV off on average (8% of the insulator's calculated gap), mostly too low. That missed our marks, but beat predicting no change between like cases. Against 36 measured valence offsets at insulators, HSE06 was 0.73 eV off on average (36% of their size), mostly too low. That missed our marks, but beat predicting no change between like cases. HSE06's isotropic hyperfine couplings were a median of 22% from 9 measured ones. That missed our marks, but beat predicting no change between like cases. A 4×4 k-mesh moved r²SCAN's formation energies of seven defects by up to 0.03 eV (about 1%) in a stack on Si that is 12 Å wide, and a Si vacancy's by 0.18 eV (about 5%) in one of 11 Å. The search for forms had one round unless the method says two, and it can miss a lower one, above all in a glass. After one round, a harder search put some charge over 0.1 eV lower in r²SCAN in 18 of 70 random defects, by 0.55 eV on average (19% of those formation energies) and up to 1.3. After two, a third round did so in 8 of 50 others, by 0.47 eV on average (23% of those formation energies) and up to 1.0. A state with fewer than two unpaired electrons had our DFT code's light search for lower electronic states, and its standard one lowered none of 180 such states. In 139 defects, VASP's r²SCAN levels on the same structures differed by 0.02 eV on average (0.8% of the first layer's HSE06 gap). In 73 cases drawn at random, a wider search from another seed found a passivated form over 0.1 eV lower in r²SCAN for 21, by up to 3.44 eV (74% of its binding energy). In 69 cases, VASP's r²SCAN binding energy on the same structures differed by 0.03 eV on average (0.5%).", "notes": ["In HSE06's charge +2 the passivant has left the defect's own atoms, and bonds to Si100 and Si105.", "In HSE06's charge +1 the passivant has left the defect's own atoms, and bonds to Si100 and Si105.", "In HSE06's charge 0 the passivant has left the defect's own atoms, and bonds to Si100 and Si105.", "In HSE06's charge 0 the named bond is still whole, and another has broken.", "At a level outside the gap of Si₀.₇₅Ge₀.₂₅, one of the two charges would in time give its carrier to those bands. It stays at the defect here, since this thin cell's gap is wider or its own atoms hold it.", "With the passivant: In charge +2 the atoms ended in different forms in HSE06 and r²SCAN, so part of their difference is one of structure.", "With the passivant: In charge +2 it lies 0.3 Å into the Si₀.₇₅Ge₀.₂₅ from interface 1, strained Si₀.₇₅Ge₀.₂₅(001) under SiO₂.", "With the passivant: In charge +1 it lies 0.2 Å into the Si₀.₇₅Ge₀.₂₅ from interface 1, strained Si₀.₇₅Ge₀.₂₅(001) under SiO₂.", "With the passivant: In charge 0 it lies 0.2 Å into the Si₀.₇₅Ge₀.₂₅ from interface 1, strained Si₀.₇₅Ge₀.₂₅(001) under SiO₂."], "conventions": "Edges, levels and orbitals count from each functional's own valence edge of Si₀.₇₅Ge₀.₂₅, where that layer comes nearest to the bare defect. A built-in field makes that edge vary with depth, which moves any energy that changes the charge. A binding energy is what it takes to remove the passivant, and a reaction energy is negative where passivation gives energy off. An energy at an edge or at mid-gap has the Fermi level there in Si₀.₇₅Ge₀.₂₅, and each defect in its lowest held charge. Atoms keep their numbers in the clean stack, added ones follow those, and z runs across the layers. Each near atom is at its periodic image nearest the defect, so a bond may cross the cell's edge. An IAO charge is an atom's charge in our DFT code's intrinsic atomic orbitals.", "band_edges_eV": {"HSE06": {"Si₀.₇₅Ge₀.₂₅": {"valence": 0.0, "conduction": 0.91}, "amorphous SiO₂": {"valence": -3.74, "conduction": 3.73}}, "HISS": {"Si₀.₇₅Ge₀.₂₅": {"valence": 0.0, "conduction": 1.17}, "amorphous SiO₂": {"valence": -4.26, "conduction": 4.28}}, "TASK": {"Si₀.₇₅Ge₀.₂₅": {"valence": 0.0, "conduction": 0.84}, "amorphous SiO₂": {"valence": -3.56, "conduction": 4.93}}, "r²SCAN": {"Si₀.₇₅Ge₀.₂₅": {"valence": 0.0, "conduction": 0.57}, "amorphous SiO₂": {"valence": -3.14, "conduction": 3.22}}, "G₀W₀ from HSE06, in the bulk crystal, on HSE06's scale, with no like correction to the defect's levels": {"known_error": "G₀W₀'s edges aren't shown to be better than the hybrids'. It has no vertex terms or vibrations, its gap of Si is 1.41 eV, or 26% over the 1.12 measured at room temperature, and a start from r²SCAN made seven crystals' gaps 6 to 15% narrower.", "Si₀.₇₅Ge₀.₂₅": {"valence": -0.55, "conduction": 0.63}}}, "binding_energy_eV": {"against 2 free Cl atoms": {"with both in charge +2": {"HSE06": 3.74, "HISS": 3.56, "r²SCAN": 3.52}, "with both in charge +1": {"HSE06": 3.91, "HISS": 3.88, "r²SCAN": 4.42}, "with both in charge 0": {"HSE06": 4.01, "HISS": 3.99, "r²SCAN": 4.53}, "at the valence edge": {"HSE06": 4.01, "HISS": 3.99, "r²SCAN": 4.53}, "at mid-gap": {"HSE06": 4.01, "HISS": 3.99, "r²SCAN": 4.53}, "at the conduction edge": {"HSE06": 4.01, "HISS": 3.99, "r²SCAN": 4.53}}}, "reaction_energy_at_mid-gap_eV": {"exchanging atoms with Cl₂ molecules": {"HSE06": -1.4, "HISS": -1.57, "r²SCAN": -1.94}, "from 2 HCl, giving off H₂": {"HSE06": 0.56, "HISS": 0.47, "r²SCAN": 0.0}}, "effect on the gap of Si₀.₇₅Ge₀.₂₅": {"bare, it is neutral across the gap; with the passivant, it is neutral across the gap": ["HSE06", "HISS", "TASK", "r²SCAN"]}, "lowest_held_charges_as_the_Fermi_level_rises_through_that_gap": {"bare": {"HSE06": ["0"], "HISS": ["0"], "TASK": ["0"], "r²SCAN": ["0"]}, "passivated": {"HSE06": ["0"], "HISS": ["0"], "TASK": ["0"], "r²SCAN": ["0"]}}, "charge_transition_levels_eV": {"bare": {"+2/+1, which are never the lowest together in HSE06": {"HSE06": -0.3, "HISS": -0.19, "TASK": -0.76, "r²SCAN": -0.55}, "+2/0": {"HSE06": -0.71, "HISS": -0.61, "TASK": -1.23, "r²SCAN": -0.94}, "+1/0, which are never the lowest together in HSE06": {"HSE06": -1.12, "HISS": -1.02, "TASK": -1.71, "r²SCAN": -1.32}}, "passivated": {"+2/+1, which are never the lowest together in HSE06": {"HSE06": -0.47, "HISS": -0.52, "r²SCAN": -1.46}, "+2/0": {"HSE06": -0.84, "HISS": -0.82, "r²SCAN": -1.44}, "+1/0, which are never the lowest together in HSE06": {"HSE06": -1.22, "HISS": -1.13, "TASK": -1.84, "r²SCAN": -1.43}}}, "agreement_of_the_functionals": {"spread_of_the_binding_energy_at_mid-gap": "0.54 eV, or 13% of HSE06's binding energy", "all_give_the_reaction_with_the_elements_one_sign": true}, "bare_at_mid-gap_in_HSE06": [{"charge": "0", "net_spin_moment_mu_B": 0, "atoms": [{"atom": "Si89", "bonds_angstrom": {"O107": 1.637, "Si83": 2.313, "Si104": 2.333, "Si86": 2.338}, "bond_angles_degrees": [101.9, 103.6, 106.2, 111.6, 112.7, 119.8], "iao_charge": 0.47, "iao_charge_in_the_clean_stack": 0.47}, {"atom": "Si104", "bonds_angstrom": {"O196": 1.64, "O144": 1.649, "Si96": 2.308, "Si89": 2.333}, "bond_angles_degrees": [104.4, 107.1, 107.2, 108.5, 109.8, 119.6], "iao_charge": 1.03, "iao_charge_in_the_clean_stack": 1.03}], "distances_across_the_defect_angstrom": {"Si89–Si104": 2.33}, "largest_move_of_a_host_atom_angstrom": {"within 5 Å": 0.0, "beyond": 0.01}, "included_correction_for_periodic_images_eV": 0.0}], "passivated_in_HSE06": [{"charge": "+2", "net_spin_moment_mu_B": 0, "atoms": [{"atom": "Cl209", "bonds_angstrom": {"Si100": 2.039}, "iao_charge": -0.23}, {"atom": "Cl210", "bonds_angstrom": {"Si105": 2.114}, "iao_charge": -0.25}, {"atom": "Si89", "bonds_angstrom": {"O107": 1.722, "Si86": 2.266, "Si83": 2.271}, "bond_angles_degrees": [107.1, 119.8, 132.3], "iao_charge": 0.58, "iao_charge_in_the_clean_stack": 0.47}, {"atom": "Si104", "bonds_angstrom": {"O196": 1.588, "O144": 1.613, "O107": 1.778, "Si96": 2.376}, "bond_angles_degrees": [99.2, 103.9, 105.5, 107.6, 119.8, 121.9], "iao_charge": 1.4, "iao_charge_in_the_clean_stack": 1.03}, {"atom": "Si100", "bonds_angstrom": {"H106": 1.493, "Cl209": 2.039, "Si92": 2.303, "Ge93": 2.397}, "bond_angles_degrees": [95.4, 103.3, 109.4, 110.3, 116.2, 118.8], "iao_charge": 0.52, "iao_charge_in_the_clean_stack": 0.06}, {"atom": "Si105", "bonds_angstrom": {"O200": 1.629, "O174": 1.642, "Cl210": 2.114, "Ge103": 2.388}, "bond_angles_degrees": [90.4, 94.3, 103.5, 103.7, 109.5, 144.3], "iao_charge": 1.19, "iao_charge_in_the_clean_stack": 1.06}], "distances_across_the_defect_angstrom": {"Si89–Si104": 2.8}, "new_bonds_angstrom": {"Si100–Cl209": 2.04, "Si104–O107": 1.78, "Si105–Cl210": 2.11}, "broken_bonds_angstrom": {"Si89–Si104": 2.8, "Si100–Si105": 3.1}, "largest_move_of_a_host_atom_angstrom": {"within 5 Å": 2.62, "beyond": 0.31}, "hirshfeld_spins": {"Si89": -0.13}, "localised_orbitals": [{"eV": -0.39, "spin": "down", "filling": 0.0, "share_on_the_near_atoms": 0.43, "largest_shares": {"Si89": 0.26}}, {"eV": -0.04, "spin": "up", "filling": 0.0, "share_on_the_near_atoms": 0.6, "largest_shares": {"Si89": 0.35}}], "included_correction_for_periodic_images_eV": 0.06}, {"charge": "+1", "net_spin_moment_mu_B": 1, "atoms": [{"atom": "Cl209", "bonds_angstrom": {"Si100": 2.043}, "iao_charge": -0.24}, {"atom": "Cl210", "bonds_angstrom": {"Si105": 2.124}, "iao_charge": -0.26}, {"atom": "Si89", "bonds_angstrom": {"O107": 1.763, "Si83": 2.275, "Si86": 2.278}, "bond_angles_degrees": [105.4, 116.6, 127.5], "iao_charge": 0.37, "iao_charge_in_the_clean_stack": 0.47}, {"atom": "Si104", "bonds_angstrom": {"O196": 1.595, "O144": 1.619, "O107": 1.773, "Si96": 2.352}, "bond_angles_degrees": [99.5, 103.2, 106.3, 107.9, 119.1, 121.7], "iao_charge": 1.39, "iao_charge_in_the_clean_stack": 1.03}, {"atom": "Si100", "bonds_angstrom": {"H106": 1.495, "Cl209": 2.043, "Si92": 2.302, "Ge93": 2.401}, "bond_angles_degrees": [96.2, 102.5, 108.8, 110.1, 116.5, 119.2], "iao_charge": 0.52, "iao_charge_in_the_clean_stack": 0.06}, {"atom": "Si105", "bonds_angstrom": {"O200": 1.633, "O174": 1.647, "Cl210": 2.124, "Ge103": 2.387}, "bond_angles_degrees": [90.7, 93.2, 102.9, 104.6, 108.7, 144.6], "iao_charge": 1.18, "iao_charge_in_the_clean_stack": 1.06}], "distances_across_the_defect_angstrom": {"Si89–Si104": 2.66}, "new_bonds_angstrom": {"Si100–Cl209": 2.04, "Si104–O107": 1.77, "Si105–Cl210": 2.12}, "broken_bonds_angstrom": {"Si89–Si104": 2.66, "Si100–Si105": 3.09}, "largest_move_of_a_host_atom_angstrom": {"within 5 Å": 2.63, "beyond": 0.29}, "hirshfeld_spins": {"Si89": 0.38, "Si96": 0.07, "Ge103": 0.07, "Si104": 0.06}, "hyperfine_couplings_MHz": [{"atom": "Si89", "isotope": "Si-29", "isotropic": -260.8, "principal_values": [-379.2, -202.7, -200.4]}, {"atom": "Si104", "isotope": "Si-29", "isotropic": -62.6, "principal_values": [-70.6, -60.3, -57.0]}, {"atom": "Si96", "isotope": "Si-29", "isotropic": -57.6, "principal_values": [-67.8, -55.8, -49.0]}, {"atom": "Ge103", "isotope": "Ge-73", "isotropic": -32.7, "principal_values": [-41.1, -29.1, -28.1]}], "localised_orbitals": [{"eV": -0.74, "spin": "up", "filling": 1.0, "share_on_the_near_atoms": 0.41, "largest_shares": {"Si89": 0.2, "Ge103": 0.06, "Si96": 0.05, "Si83": 0.04}}, {"eV": 0.34, "spin": "down", "filling": 0.0, "share_on_the_near_atoms": 0.57, "largest_shares": {"Si89": 0.3, "Si96": 0.07, "Ge103": 0.06, "Si83": 0.05}}], "included_correction_for_periodic_images_eV": 0.05}, {"charge": "0", "net_spin_moment_mu_B": 0, "atoms": [{"atom": "Cl209", "bonds_angstrom": {"Si100": 2.043}, "iao_charge": -0.24}, {"atom": "Cl210", "bonds_angstrom": {"Si105": 2.126}, "iao_charge": -0.27}, {"atom": "Si89", "bonds_angstrom": {"O107": 1.636, "Si83": 2.311, "Si104": 2.319, "Si86": 2.324}, "bond_angles_degrees": [102.6, 103.2, 107.1, 112.5, 113.5, 117.3], "iao_charge": 0.47, "iao_charge_in_the_clean_stack": 0.47}, {"atom": "Si104", "bonds_angstrom": {"O196": 1.628, "O144": 1.658, "Si96": 2.304, "Si89": 2.319}, "bond_angles_degrees": [104.7, 105.9, 108.9, 109.3, 111.0, 116.7], "iao_charge": 1.03, "iao_charge_in_the_clean_stack": 1.03}, {"atom": "Si100", "bonds_angstrom": {"H106": 1.501, "Cl209": 2.043, "Si92": 2.306, "Ge93": 2.389}, "bond_angles_degrees": [96.1, 102.3, 109.9, 110.2, 116.6, 118.4], "iao_charge": 0.51, "iao_charge_in_the_clean_stack": 0.06}, {"atom": "Si105", "bonds_angstrom": {"O200": 1.636, "O174": 1.648, "Cl210": 2.126, "Ge103": 2.375}, "bond_angles_degrees": [90.3, 92.9, 102.8, 104.1, 108.1, 146.0], "iao_charge": 1.18, "iao_charge_in_the_clean_stack": 1.06}], "distances_across_the_defect_angstrom": {"Si89–Si104": 2.32}, "new_bonds_angstrom": {"Si100–Cl209": 2.04, "Si105–Cl210": 2.13}, "broken_bonds_angstrom": {"Si100–Si105": 3.08}, "largest_move_of_a_host_atom_angstrom": {"within 5 Å": 2.62, "beyond": 0.28}, "included_correction_for_periodic_images_eV": 0.0, "near_atoms_angstrom": {"Cl209": [0.47, 0.52, 0.63], "Si100": [1.68, -0.33, -0.77], "H106": [2.36, -1.41, 0.01], "O107": [-1.26, 1.95, -1.52], "Si92": [0.45, -1.75, -2.12], "O196": [-3.03, -0.99, 0.45], "Si89": [-2.29, 0.91, -2.24], "Si97": [-1.52, 3.07, -0.38], "Si131": [-2.5, -2.2, 1.4], "Si83": [-0.9, -0.44, -3.49], "O174": [3.35, 0.17, 1.6], "Si104": [-3.73, -0.14, -0.75], "Ge93": [3.3, 1.04, -1.86], "Si105": [3.75, -1.38, 1.24], "O200": [2.82, -2.38, 2.14], "Si135": [3.31, 0.67, 3.17], "O144": [-4.79, 0.97, -0.15], "O191": [-3.49, -3.51, 1.48], "Si96": [-4.87, -1.68, -2.03], "Si86": [-3.59, 2.31, -3.56], "Ge103": [4.79, -2.83, -0.33], "O179": [-3.78, 0.1, 4.22], "Cl210": [-5.33, -1.29, 2.36], "O169": [4.75, 1.22, 3.65], "Si125": [-5.06, -3.95, 1.66], "O201": [-5.32, -3.95, 3.28]}}], "higher_forms_with_the_passivant": {"charge +2": {"HSE06": [{"eV_higher": 0.73, "net_spin_moment_mu_B": 0, "new_bonds_angstrom": {"Si97–Cl209": 2.02, "Si100–Ge103": 2.61, "Si102–O107": 1.92, "Si105–H106": 1.71, "Si105–Cl210": 2.06}, "broken_bonds_angstrom": {"Si97–Si102": 3.03, "Ge103–Si105": 2.95}}]}, "charge +1": {"HSE06": [{"eV_higher": 0.6, "net_spin_moment_mu_B": 1, "new_bonds_angstrom": {"Si97–Cl209": 2.16, "Si100–Cl209": 2.3, "Si105–Cl210": 2.09}, "broken_bonds_angstrom": {"Si97–Si102": 3.53, "Si100–Si105": 3.19}}], "r²SCAN": [{"eV_higher": 0.54, "net_spin_moment_mu_B": 1, "new_bonds_angstrom": {"Si97–Cl209": 2.16, "Si100–Cl209": 2.32, "Si105–Cl210": 2.11}, "broken_bonds_angstrom": {"Si97–Si102": 3.53, "Si100–Si105": 3.18}}]}, "charge 0": {"r²SCAN": [{"eV_higher": 0.97, "net_spin_moment_mu_B": 0, "new_bonds_angstrom": {"Ge93–H106": 1.67, "Si100–Cl209": 2.04, "Si125–Cl210": 2.26}, "broken_bonds_angstrom": {"Ge93–Si100": 3.23}}, {"eV_higher": 1.34, "net_spin_moment_mu_B": 0, "new_bonds_angstrom": {"Si89–Si96": 2.59, "Si100–Cl209": 2.06, "Si104–O107": 1.75, "Si105–Cl210": 2.15}, "broken_bonds_angstrom": {"Si89–Si104": 2.7, "Si100–Si105": 3.12}}, {"eV_higher": 1.63, "net_spin_moment_mu_B": 0, "new_bonds_angstrom": {"Si100–O174": 1.7, "Si100–Cl209": 2.08, "Si105–H106": 1.54, "Si105–Cl210": 2.05}, "broken_bonds_angstrom": {"Si92–Si100": 2.65, "Si100–Si105": 2.97, "Si105–O174": 2.89}}]}}, "charges_tried_and_not_held_with_the_passivant": {"TASK": {"+2": "a hole lay in the stack's own filled states, wholly or in part"}}, "run_times": ["r²SCAN relaxation in our DFT code, 16 runs (208 atoms): 37 to 334 s each on 16 vCPUs (AMD EPYC, Intel Xeon).", "search of the defect's forms with the learned potential PET-MAD, 4 runs (208 to 210 atoms): 167 to 334 s each on 16 vCPUs (AMD EPYC, Intel Xeon).", "r²SCAN single point with a search for lower states in our DFT code, 7 runs (208 atoms): 97 to 326 s each on 16 vCPUs (AMD EPYC, Intel Xeon).", "r²SCAN rough single points on the proposed forms in our DFT code, 6 runs (208 to 210 atoms): 49 to 148 s each on 16 vCPUs (AMD EPYC, AMD EPYC 9755, Intel Xeon, Intel Xeon Platinum 8259CL).", "relaxations with a learned potential, and not DFT, 15 runs (208 to 210 atoms): 3 to 13 s each on one shared H100.", "HSE06 relaxation in our DFT code, 2 runs (208 atoms): 221 to 522 s each on 16 vCPUs (AMD EPYC, Intel Xeon).", "HSE06 single point with a search for lower states in our DFT code, 6 runs (208 to 210 atoms): 31 to 78 s each on one H100.", "HSE06 relaxation in our DFT code, 3 runs (208 atoms): 15 to 25 s each on one H200.", "HSE06 single point with a search for lower states in our DFT code, 3 runs (208 atoms): 27 to 33 s each on one H200.", "r²SCAN relaxation in our DFT code, 18 runs (208 to 210 atoms): 13 to 29 s each on one H100.", "r²SCAN single point with a search for lower states in our DFT code, 6 runs (210 atoms): 11 to 24 s each on one H100.", "HSE06 relaxation in our DFT code, 5 runs (210 atoms): 16 to 37 s each on one H100.", "HISS single point with a search for lower states in our DFT code, 4 runs (208 atoms): 42 to 58 s each on one H200.", "TASK single point with a search for lower states in our DFT code, 4 runs (208 atoms): 90 to 202 s each on 16 vCPUs (AMD EPYC, Intel Xeon).", "HISS single point with a search for lower states in our DFT code, 3 runs (210 atoms): 46 to 48 s each on one H100.", "TASK single point with a search for lower states in our DFT code, 3 runs (210 atoms): 11 to 21 s each on one H100."]}